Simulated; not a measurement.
{"formula": "Ba2PbPaS6", "space_group": "P2_1/c", "property": "relaxed structure and formation energy", "method": {"name": "r²SCAN+rVV10", "program": "dft", "known_error": "On compounds of Pa to Cm in our tests, with or without rVV10, it missed over 50 measured formation enthalpies by 0.07 to 0.08 eV per atom and 147 volumes by 2.2% on average. Its competing phases and elements may have used any of our builds. Put on one zero, their energies agreed within 0.13 meV per atom in nine of ten, but about one magnetic run in fifty ended in another state."}, "notes": ["A learned potential took the relaxation's first steps, and DFT finished it. No distortion of lower symmetry was looked for, except any that an order of spins or orbitals brings, so the crystal may be unstable against one.", "The values with spin–orbit coupling rest on a further run, with no atom moved. All the others leave it out. With Pa to Cm we haven't tested the coupling's effect on the formation energy against measurement, and it can differ much between functionals and between programs.", "The hull is built from a list of measured and predicted phases of these elements, in the same method. Most of those were relaxed by a learned potential and then loosely by DFT, which in a few left the potential's cell as it was.", "In our tests the cohesive energies of Th to Cm missed by up to 1 eV per atom.", "Without spin–orbit coupling, which lowers free atoms of Tl, Pb, Bi and Po, the cohesive energy is too high.", "The states at the Fermi level are averaged over about 0.1 eV.", "A label such as S1 counts that element's sites, in the structure's order.", "The formation energy is relative to bcc Ba, fcc Pb, tetragonal Pa and orthorhombic S₈.", "Our list of phases has no other structure of this formula, so none was compared.", "Few compounds of Pa have been made, so a missing competing phase is likelier than usual.", "Protactinium has no stable isotope, so this crystal is radioactive."], "structure": {"cell": {"a": 7.161, "b": 7.546, "c": 12.526, "beta": 124.31}, "sites": [["Ba", "4e", 0.2255, 0.073, 0.7482], ["Pb", "2a", 0, 0, 0], ["Pa", "2d", 0.5, 0, 0.5], ["S", "4e", 0.1548, 0.19, 0.4528], ["S", "4e", 0.2661, 0.705, 0.4505], ["S", "4e", 0.3531, 0.0225, 0.2567]], "relaxed_in": "r²SCAN+rVV10", "before_relaxation": {"source": "a calculated one from the Alexandria database", "space_group": "P2_1/c", "cell": {"a": 7.267, "b": 7.64, "c": 12.664, "beta": 124.44}, "sites": [["Ba", "4e", 0.2244, 0.0718, 0.7475], ["Pb", "2a", 0, 0, 0], ["Pa", "2d", 0.5, 0, 0.5], ["S", "4e", 0.159, 0.1905, 0.4519], ["S", "4e", 0.2613, 0.7103, 0.4471], ["S", "4e", 0.3583, 0.027, 0.2586]]}}, "values": {"formation_energy_eV_per_atom": -1.754, "energy_above_hull_meV_per_atom": 53, "cohesive_energy_eV_per_atom": 5.04, "band_gap_eV": 0.0, "states_at_fermi_level_per_eV_per_atom": 0.42, "unenhanced_sommerfeld_coefficient_mJ_per_K2_per_mol_of_atoms": 0.99, "density_g_per_cm3": 5.38, "volume_Å3_per_atom": 27.96, "magnetic_order": "none", "formation_energy_with_spin_orbit_eV_per_atom": -1.739, "band_gap_with_spin_orbit_eV": 0.0, "states_at_fermi_level_with_spin_orbit_per_eV_per_atom": 0.41, "dimensions_of_bonding": 3, "is_polar": false, "nearest_neighbours_Å": {"Pa–S": 2.61, "Pb–S": 2.76, "Ba–S": 3.14}, "neighbours": {"Ba": "8 S at 3.14 to 3.61 Å [1 more S at 4.17 Å]", "Pb": "6 S (2 at 2.76, 2 at 2.78 and 2 at 2.79 Å) [PbS₆ octahedron]", "Pa": "6 S (2 at 2.61, 2 at 2.62 and 2 at 2.64 Å) [PaS₆ octahedron]", "S1": "1 Pa at 2.62 Å, 1 Pb at 2.79 Å and 3 Ba (1 at 3.16, 1 at 3.39 and 1 at 3.55 Å)", "S2": "1 Pa at 2.64 Å, 1 Pb at 2.78 Å and 3 Ba (1 at 3.17, 1 at 3.39 and 1 at 3.61 Å)", "S3": "1 Pa at 2.61 Å, 1 Pb at 2.76 Å and 2 Ba at 3.14 and 3.17 Å"}, "lowest_mixture_of_other_formulas": [{"formula": "Ba5Pa3S12", "space_group": "P-62m", "share_of_atoms": 0.667, "formation_energy_eV_per_atom": -2.245, "structure_is_by_analogy": true}, {"formula": "PbS", "space_group": "Fm-3m", "share_of_atoms": 0.2, "formation_energy_eV_per_atom": -0.671, "structure_is_from": "the Materials Project"}, {"formula": "BaS3", "space_group": "P-42_1m", "share_of_atoms": 0.133, "formation_energy_eV_per_atom": -1.321, "structure_is_from": "the Materials Project"}], "energy_above_that_mixture_meV_per_atom": 53}, "notes_on_the_results": {"notes": ["Through its 8 S, Ba shares faces with 1 Pb and 1 Pa, edges with 4 Ba, 2 Pb and 2 Pa, and corners with 6 Ba, 1 Pb and 1 Pa. Through its 6 S, Pb shares faces with 2 Ba, edges with 4 Ba, and corners with 2 Ba and 6 Pa. Through its 6 S, Pa shares faces with 2 Ba, edges with 4 Ba, and corners with 2 Ba and 6 Pb.", "No moments survive from a start with parallel spins."]}, "run_times": {"relaxation_and_ground_state": ["The learned potential PET-MAD, first guess at the structure, which DFT may not use (20 atoms): 15 s on 4 vCPUs (AMD EPYC).", "r²SCAN+rVV10 single point, 4 runs (20 atoms): from 12 s (75 k-points, light settings) to 25 s (168 k-points) on 16 vCPUs (Intel Xeon), summing to 78 s.", "r²SCAN+rVV10 relaxation (20 atoms, 72 k-points, 5 steps): 24 s on 16 vCPUs (Intel Xeon).", "r²SCAN+rVV10 single point with band energies (20 atoms, 90 k-points, bands at 148 k-points): 37 s on 16 vCPUs (Intel Xeon).", "r²SCAN+rVV10 single point with density of states (20 atoms, 36 k-points, 288-point k-mesh for the density of states): 29 s on 16 vCPUs (Intel Xeon).", "r²SCAN+rVV10+SOC single point with density of states (20 atoms, 36 k-points, 288-point k-mesh for the density of states): 87 s on 16 vCPUs (Intel Xeon).", "Together these used 69 vCPU-minutes."]}}